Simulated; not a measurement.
{"formula": "ZnP2S6", "space_group": "C2/c", "property": "point defect", "of": {"defect": "S on Zn's site"}, "method": {"name": "HSE06 supercell at one k-point, with the atoms held where r²SCAN left them after a search in PBEsol, and corrected for its size", "program": "VASP 6.6.1, with our DFT code for the band gap and the permittivities, and pydefect 0.10.1 for the correction"}, "notes": ["Charges from +4 to −2 were calculated, in a supercell of 54 atoms whose images lie 11.2 Å apart. There, at one mean-value k-point, away from Γ, VASP relaxed 30 defect structures with PBEsol, and then, with r²SCAN, the best at each charge that the defect held. A relaxation stops, often at its first step in the second functional, once it is predicted to gain under 4 meV more in the first or 8 meV in the second, and that gain is counted. One that runs out of steps may have up to 50 meV left. The size correction (after Kumagai and Oba) uses a static permittivity of 7.5 to 10.8 by axis.", "VASP then ran HSE06 on six of the defect's structures and on the perfect cell, with the atoms held. Those are the states that were stable in r²SCAN or might become so, and the hybrid hasn't tested any other charge. The valence-band top is the perfect cell's highest level, moved by r²SCAN's step from its k-point to the true top, and the gap of 3.0 eV is HSE06's by our DFT code.", "Only the nearest neighbours are listed, so longer bonds may be left out.", "The remaining notes are on the crystal's structure and ground state.", "The gap in r²SCAN is typically 20 to 30% too narrow, by our tests."], "caution": "Some of these results are doubtful; see the notes after them.", "values": {"host_band_gap_eV": 3.04, "stable_charges": [0, -1, -2], "transition_levels": [{"charges": "0/-1", "above_valence_band_eV": 1.98, "below_conduction_band_eV": 1.06}, {"charges": "-1/-2", "above_valence_band_eV": 2.24, "below_conduction_band_eV": 0.8}]}, "structure": {"cell": {"a": 12.508, "b": 12.54, "c": 5.671, "beta": 116.63}, "sites": [["Zn", "4e", 0, 0.2132, 0.25], ["P", "8f", 0.219, 0.4152, 0.3005], ["S", "8f", 0.1067, 0.0864, 0.5923], ["S", "8f", 0.1299, 0.2854, 0.1034], ["S", "8f", 0.1515, 0.44, 0.5793]], "relaxed_in": "r²SCAN", "starting_structure": "a calculated one from the Alexandria database"}, "ground_state": {"method": "r²SCAN", "program": "our DFT code", "energy_above_hull_meV_per_atom": 45, "magnetic_order": "none"}, "notes_on_the_results": {"notes": ["As the Fermi level rises through the gap, the defect's charge goes from 0 to −1, then −2. (0/−1) lies 1.98 eV above the valence-band top and 1.06 eV below the conduction-band bottom. (−1/−2) lies 2.24 eV above the valence-band top and 0.80 eV below the conduction-band bottom. No positive state was found to be stable in the gap (though the crossing (+4/0) lies only 0.02 eV inside the valence band).", "Counting from the valence-band top, the study from r²SCAN's energies, in the same gap, has (+2/+1) at 0.01 eV; (+1/0) at 0.09 eV; (0/−1) at 1.84 eV; (−1/−2) at 2.17 eV. Not all of that study's levels are settled.", "At a charge of 0, it has 2 S at 2.01 to 2.08 Å, where Zn had 4 S at 2.32 to 2.40 Å (of which 2 S are now 2.98 to 3.48 Å away), and lies 1.2 Å off the site. At a charge of −1, with one unpaired electron and 61% of the atoms' spin on one S, it has 1 S at 1.96 Å, where Zn had 4 S at 2.32 to 2.40 Å (of which 3 S are now 2.94 to 3.13 Å away), and lies 0.8 Å off the site. At a charge of −2, it has 3 S at 2.22 to 2.45 Å, where Zn had 4 S at 2.32 to 2.40 Å (of which 2 S are now 3.16 to 3.26 Å away), and lies 0.9 Å off the site.", "HSE06 often makes so wide a gap too narrow, by a few tenths of an eV or, in the widest, by over 2 eV, so levels may lie further from one edge or both than is given, and one just inside the true gap may be missed."], "on_the_method": {"known_error": "This sort of defect wasn't checked systematically, but donors' levels deeper than 0.1 eV were 0.3 eV from measured ones on average, and anion vacancies' 0.5 eV."}}, "run_times": {"this_property": ["Our DFT code, r²SCAN single point (18 atoms, 24 k-points): 16 s on 4 vCPUs (Intel Xeon).", "Our DFT code, HSE06 single point with band energies (18 atoms, 24 k-points, bands at 3 k-points): 69 s on 16 vCPUs (AMD EPYC).", "Our DFT code, r²SCAN single point with band energies (18 atoms, 45 k-points, bands at 4 k-points): 18 s on 4 vCPUs (Intel Xeon).", "Our DFT code, r²SCAN DFPT Γ-point phonons, permittivity and Born charges with their ground state (18 atoms, 45 k-points, further k-points of its own for the field's response): 35 s on 16 vCPUs (AMD EPYC).", "pydefect, finite-size charge corrections, 36 runs: 1 to 3 s each on 4 vCPUs (AMD EPYC), summing to 66 s.", "Its runs, timed or not, include those on the perfect crystal, and the semilocal search for the defect's structures."]}}